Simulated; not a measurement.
{"formula": "RbLi2TlBr6", "space_group": "R3", "property": "Bader charges", "method": {"name": "r²SCAN+rVV10, with Bader's analysis of the density", "program": "our DFT code", "known_error": "In our tests on over 100 crystals, our DFT code's and VASP's mean charges of an element differed by 0.01 e in the median, and by about 0.3 e at most, in perchlorates, where our DFT code's match a calculation with all the electrons."}, "notes": ["A Bader charge is not an oxidation state: in a salt it's usually smaller, and in an alloy it also counts how the atoms share the space.", "Our own script averages the atoms' charges, and gives any maximum of the density on a bond between two like atoms of a non-metal or metalloid to those atoms.", "The values leave out spin–orbit coupling.", "The remaining notes are on the crystal's structure and ground state.", "The gap of a halide in r²SCAN+rVV10 is typically 25 to 35% too narrow, by our tests.", "With spin–orbit coupling a gap in r²SCAN+rVV10 is usually too narrow, so it needn't be nearer the real one than the gap without."], "values": {"mean_charges_e": {"Rb": 0.85, "Li": 0.91, "Tl": 1.16, "Br": -0.64}, "mean_basin_volumes_Å3": {"Rb": 28.2, "Li": 4.1, "Tl": 20.4, "Br": 38.8}}, "structure": {"cell": {"a": 7.176, "c": 19.512}, "sites": [["Rb", "3a", 0, 0, 0], ["Li", "3a", 0, 0, 0.217], ["Li", "3a", 0, 0, 0.7268], ["Tl", "3a", 0, 0, 0.5366], ["Br", "9b", 0.0051, 0.3279, 0.8024], ["Br", "9b", 0.1081, 0.7719, 0.2977]], "relaxed_in": "r²SCAN+rVV10", "starting_structure": "a calculated one from the Alexandria database"}, "ground_state": {"method": "r²SCAN+rVV10", "program": "our DFT code", "energy_above_hull_meV_per_atom": 54, "magnetic_order": "none"}, "run_times": {"this_property": ["Our DFT code, r²SCAN+rVV10 single point with Bader charges (10 atoms, 162 k-points): 36 s on 4 vCPUs (Intel Xeon)."]}}